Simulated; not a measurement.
{"formula": "CsKZnH4", "space_group": "Cmcm", "property": "effective masses", "method": {"name": "r²SCAN without spin–orbit coupling or phonons, as the bare bands' conductivity masses, averaged over each edge's carriers at 300 K", "program": "The DFT code and BoltzTraP2 26.3.1", "known_error": "In our tests against HSE06 with spin–orbit coupling, r²SCAN's mean masses were 8% off for the electrons of 12 semiconductors and 13% off for the holes of nine, which were mostly too light."}, "notes": ["A carrier's mass is the harmonic mean over directions.", "The distance to the next band is the least at one k-point, among the states within 0.1 eV of the edge.", "Coordinates of k are in the reciprocal axes of the conventional cell.", "The remaining notes are on the crystal's structure and ground state.", "The gap in r²SCAN is typically 20 to 30% too narrow, by our tests."], "values": {"electron_mass_mₑ": 0.72, "electron_masses_by_direction_mₑ": {"along a": 0.49, "along c": 0.7, "along b": 1.5}, "electron_density_of_states_mass_mₑ": 0.76, "effective_density_of_conduction_states_at_300_K_per_cm3": 1.7e+19, "conduction_bottom_at": "zone-boundary point k = (0, 1, 0)", "distance_to_the_next_conduction_band_eV": 0.49, "hole_mass_mₑ": 1.4, "hole_masses_by_direction_mₑ": {"along a": 0.73, "along c": 1.7, "along b": 7.2}, "hole_density_of_states_mass_mₑ": 1.8, "effective_density_of_valence_states_at_300_K_per_cm3": 6.2e+19, "valence_top_at": "zone-boundary point k = (0, 1, 0)", "distance_to_the_next_valence_band_eV": 0.11}, "structure": {"cell": {"a": 5.478, "b": 10.171, "c": 10.434}, "sites": [["Cs", "4a", 0, 0, 0], ["K", "4c", 0, 0.2904, 0.25], ["Zn", "4c", 0, 0.6226, 0.25], ["H", "8f", 0, 0.2852, 0.6197], ["H", "8g", 0.242, 0.5301, 0.25]], "relaxed_in": "r²SCAN", "starting_structure": "a calculated one from the Alexandria database"}, "ground_state": {"method": "r²SCAN", "program": "dft", "energy_above_hull_meV_per_atom": 52, "magnetic_order": "none"}, "run_times": {"this_property": ["r²SCAN single point with band energies, 2 runs (14 atoms, 48 k-points): 13 s (bands at 13 k-points) and 18 s (bands at 40 k-points) on 4 vCPUs (Intel Xeon).", "r²SCAN single point with band energies, 4 runs (14 atoms, 48 k-points): from 9 s (bands at 222 k-points) to 12 s (bands at 320 k-points) on 16 vCPUs (Intel Xeon), summing to 41 s.", "BoltzTraP2, band interpolation and Boltzmann transport (14 atoms, 6 bands, 498 irreducible k-points): 12 s on 4 vCPUs (Intel Xeon).", "Together these used 14 vCPU-minutes."]}}